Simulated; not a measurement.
{"formula": "Cd4SeS3", "space_group": "Pmn2_1", "property": "point defect", "of": {"defect": "F on S's site", "site": ["S", "2a", 0, 0.8295, 0.1113]}, "method": {"name": "r²SCAN+rVV10 supercell at one k-point, searched from several starting structures in PBEsol, corrected for its size, and set against HSE06's band edges", "program": "VASP 6.6.1, with our DFT code for the band edges and the permittivity, and pydefect 0.10.1 for the correction"}, "notes": ["Charges from +1 to −1 were calculated, in a supercell of 48 atoms whose images lie 9.9 Å apart. There, at one mean-value k-point, away from Γ, VASP relaxed 13 defect structures with PBEsol, and then, with r²SCAN+rVV10, the best at each charge that the defect held. A relaxation stops, often at its first step in the second functional, once it is predicted to gain under 4 meV more in the first or 8 meV in the second, and that gain is counted. One that runs out of steps may have up to 50 meV left. The size correction (after Kumagai and Oba) uses a static permittivity of 8.8 to 9.4 by axis. Of two sites it is on the one that is lowest at a charge of +1, by 0.01 eV in PBEsol. Its other charges were started only there, and on another site its levels may differ.", "Only the nearest neighbours are listed, so longer bonds may be left out.", "The remaining notes are on the crystal's structure and ground state.", "The gap in r²SCAN+rVV10 is typically 20 to 30% too narrow, by our tests."], "caution": "Some of these results are doubtful; see the notes after them.", "structure": {"cell": {"a": 8.371, "b": 7.25, "c": 6.812}, "sites": [["Cd", "2a", 0, 0.163, 0], ["Cd", "2a", 0, 0.8217, 0.4838], ["Cd", "4b", 0.2439, 0.6624, 0.9828], ["Se", "2a", 0, 0.1649, 0.6116], ["S", "2a", 0, 0.8295, 0.1113], ["S", "4b", 0.2491, 0.3342, 0.1104]], "relaxed_in": "r²SCAN+rVV10", "starting_structure": "a calculated one from the Alexandria database"}, "values": {"host_band_gap_eV": 2.04, "stable_charges": [1, -1], "further_charges_may_be_stable": true, "transition_levels": [{"charges": "+1/-1", "above_valence_band_eV": 1.91, "below_conduction_band_eV": 0.14}], "formation_energy_with_fermi_level_at_valence_band_top_eV": {"+1": -0.49, "-1": 3.32}, "formation_energy_with_fermi_level_in_mid_gap_eV": 0.53, "growth_for_these_energies": {"favours_the_defect": "most", "chemical_potentials_from_elements_at_0_K_eV": {"F": -3.79, "S": -1.57}, "in_equilibrium_with": ["elemental Cd", "solid CdS from the Materials Project", "solid CdF₂ from the Materials Project"]}}, "ground_state": {"method": "r²SCAN+rVV10", "program": "our DFT code", "energy_above_hull_meV_per_atom": 2, "magnetic_order": "none"}, "notes_on_the_results": {"notes": ["Aligned by the mean electrostatic potential, HSE06's valence-band top lies 0.34 eV below r²SCAN+rVV10's, and its conduction-band bottom 0.25 eV above r²SCAN+rVV10's, whose gap is 1.45 eV with the supercell's settings. Unless it is said below, a deep level stays put while those edges move, so its depth changes by that edge's shift.", "The level (+1/−1) takes more than one electron at once, but there the charge 0 lies 0.03 eV higher with its electron self-trapped (and its self-interaction taken out), so near that a negative U isn't shown.", "At a charge of +1, it has 3 Cd at 2.33 to 2.37 Å, where S had 4 Cd at 2.53 Å (of which 1 Cd is now 3.39 Å away), and lies 0.3 Å off the site. At a charge of −1, it has 2 Cd at 2.19 Å, where S had 4 Cd at 2.53 Å (of which 2 Cd are now 2.73 to 3.03 Å away), and lies 1.1 Å off the site, and 2 Cd atoms have moved 0.7 Å towards the defect's site.", "These energies put the crystal 2 meV per atom above its competing phases of other formulas, which is within the functional's error, so it is taken as level with them, which narrows the chemical potentials' range or fixes them.", "These further numbers aren't settled. The distortion that traps the electron costs 1.01 eV, so that its light would peak at 0.93 eV.", "With the Fermi level at the valence-band top, the formation energy is 1.44 eV at a charge of 0. By these runs that charge is never stable.", "F₂ is taken as no richer than at 1000 K and 1 bar, and all else is at 0 K. With the Fermi level less than 0.49 eV above the valence-band top its energy is below zero, so it would form until it had pushed the Fermi level back."], "on_the_method": {"known_error": "Twenty donors' levels were 0.15 eV from measured ones on average, but the seven deeper than 0.1 eV were 0.4 off and the worst 1.4; formation energies were 0.5 eV off for Schottky and Frenkel pairs, nearly all in halides, and a like calculation of neutral oxygen vacancies was 0.8 eV off."}}, "run_times": {"this_property": ["Our DFT code, r²SCAN single point, 2 runs (16 atoms): 15 s (24 k-points) and 40 s (96 k-points) on 4 vCPUs (AMD EPYC).", "Our DFT code, r²SCAN single point with band energies (16 atoms, 24 k-points, bands at 72 k-points): 18 s on 16 vCPUs (AMD EPYC).", "Our DFT code, r²SCAN single point with band energies (16 atoms, 24 k-points, bands at 5 k-points): 21 s on 4 vCPUs (AMD EPYC).", "Our DFT code, HSE06 single point (16 atoms, 36 k-points): 2.8 min on 16 vCPUs (AMD EPYC).", "Our DFT code, r²SCAN single point with band energies (16 atoms, 54 k-points, bands at 4 k-points): 33 s on 4 vCPUs (Intel Xeon Platinum 8259CL).", "Our DFT code, r²SCAN DFPT Γ-point phonons, permittivity and Born charges with their ground state (16 atoms, 36 k-points, 100-point k-mesh for the density and further k-points of its own for the field's response): 7.2 min on 4 vCPUs (Intel Xeon 6975P-C).", "pydefect, finite-size charge corrections, 18 runs: 2 to 3 s each on 4 vCPUs, summing to 39 s.", "Its runs, timed or not, include those on the perfect crystal, and any on an element, but not those behind its hull of competing phases."]}}